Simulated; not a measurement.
{"formula": "Au3InSn3", "space_group": "R-3", "property": "electric field gradients and quadrupole couplings", "method": {"name": "r²SCAN", "program": "dft", "known_error": "These runs use's own PAW data, which differ from the ground state's."}, "notes": ["The gradients are for atoms at rest. Vzz is the tensor's principal value of largest size. A coupling is the size of eQVzz/h, for the isotope's tabulated quadrupole moment Q (Stone, IAEA, INDC(NDS)-0833, 2021).", "Spin–orbit coupling is left out, which can move the gradients at and beside Au, In and Sn. In our tests it moved some heavy elements' by next to nothing, and Bi's in Bi₂Se₃ by over half."], "caution": "Some of these results are doubtful; see the notes after them.", "structure": {"cell": {"a": 8.092, "c": 18.52}, "sites": [["Au", "18f", 0.0091, 0.3751, 0.4222], ["In", "6c", 0, 0, 0.1642], ["Sn", "18f", 0.0086, 0.2963, 0.6016]], "relaxed_in": "r²SCAN", "starting_structure": "a calculated one from the Alexandria database"}, "values": {"sites": {"Au": {"Vzz_1e21_V_per_m2": 10.8, "asymmetry": 0.65, "Vzz_axis": "along c (towards a neighbouring Sn)", "isotope": "197Au", "quadrupole_coupling_size_MHz": 143, "highest_NQR_line_MHz": 76.5}, "In": {"Vzz_1e21_V_per_m2": 3.39, "asymmetry": 0.0, "isotope": "115In", "quadrupole_coupling_size_MHz": 63.2, "highest_NQR_line_MHz": 10.5}, "Sn": {"Vzz_1e21_V_per_m2": 11.6, "asymmetry": 0.55}}}, "ground_state": {"method": "r²SCAN", "program": "dft", "energy_above_hull_meV_per_atom": 104, "magnetic_order": "none"}, "notes_on_the_results": {"notes": ["By Löwdin's projections in the DFT code, Au's d orbitals hold 9.63 electrons, and dxy + dx²−y² − (dxz + dyz)/2 − dz² is −0.03, with z along the axis of Vzz. These counts move charge from anions to cations, so they compare only between sites with like neighbours, and to about 0.03 electron. A positive imbalance makes Vzz more positive, but uneven p orbitals, which aren't counted, often outweigh it.", "The gradient at Au is less sure than the known error says. Those of linear gold(I) were 11 to 38% too small, and those of square-planar gold(III) up to 1.9 mm/s off, most of all where the measured one is near zero.", "At In and Sn, a coarser mesh of k-points may change the gradient by up to a quarter, or by 0.04 × 10²¹ V/m² where it is small."]}, "run_times": {"this_property": ["r²SCAN single point with electric field gradients (14 atoms, 640 k-points): 23 s on 16 vCPUs (Intel Xeon).", "r²SCAN single point with electric field gradients on a coarser k-mesh as a check (14 atoms, 324 k-points): 2.3 min on 4 vCPUs (Intel Xeon).", "r²SCAN single point (14 atoms, 324 k-points): 33 s on 16 vCPUs (Intel Xeon).", "Together these used 24 vCPU-minutes."]}}